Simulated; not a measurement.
{"film": "amorphous InGaZnO₄ of low density (5.53 g/cm³)", "defect": "two H in an oxygen vacancy", "series": "Pairs of H in oxygen vacancies in amorphous InGaZnO₄ of low density (5.53 g/cm³), from site to site", "method": "Plane-wave PAW DFT in our DFT code, at the one k-point (¼, ¼, ¼) and at the film's own fixed lattice. r²SCAN found the structures, with the middle of a smooth cutoff at 330 eV in the searches and then at 540 eV. HSE06, DD-PBE0 and HISS are single points at those structures, at 510 eV. DD-PBE0 has 1/ε∞ = 0.292 of exact exchange, by the film's calculated ε∞, and HISS is a double range-separated hybrid. An even number of electrons was relaxed without spin, and then tested for a lower magnetic state in r²SCAN, but in the hybrids only at saddles with a narrow gap. \"HSE06, relaxed\" is no single point, but has each structure converged again in HSE06. At each charge DFT relaxed starting structures about the site, and for a full shell that stayed there a learned potential proposed more. The lowest form at the site was taken, which needn't be the lowest in the cell. Where hops were searched, it then settled, step by step, into any lower minimum that it reaches with its electrons kept, either over less than 0.2 eV or, if that minimum is no hop away, by a way no higher than its lowest hop. Values are for the settled form unless they say otherwise. At charge 0 only forms with both H on metals were searched, and others may lie lower. At +2, which was searched less widely, the pair is H₂, or one H on metal with a hydroxyl near it. A formation energy has the Fermi level at the conduction edge, counts O from ½O₂ and H from ½H₂ at rest, and has Kumagai and Oba's correction for a charge's images. A level (q/q′) is the Fermi level at which those charges tie. Levels are counted from the same method's conduction edge in the perfect cell, with its atoms at rest, so a negative one is in the gap and a positive one in the band. That edge is at Γ, from a 2×2×2 mesh. Electrons that spread over more than a quarter of the atoms are the band's, and give no value. Atoms' shares and charges, lengths and harmonic wavenumbers are r²SCAN's. A free energy adds the ideal gas and three modes for each atom that comes or goes, and no other change in the film's vibrations or edges. To see whether the glass itself had relaxed, each full shell's form was undone, with any missing O put back in the best of up to 25 holes. A form one hop away wasn't, and may include such a gain. It's the end of one of the lowest few hops, and others may end lower. In, Ga and Zn count as bonded to O within 2.65, 2.35 and 2.5 Å, and to H within 2.45, 2.2 and 2.25. A bond to O is broken or made if it passes that by 0.15 Å on both sides. Coordinates are in Å from the O, the vacant site, the H or the middle of two H.", "film's_making": "The film is modelled by 8 cubic, periodic and stoichiometric cells of 168 atoms, with no surface and no hydrogen of their own. A learned potential cooled each from a melt, at 10 K/ps from 1,900 to 700 K, in a swollen box that it then released, which left it less dense, with wider voids. r²SCAN relaxed the cells to zero pressure, though a cube keeps a shear stress of about 1 GPa, and aged them: it put a vacancy (neutral, and +2) or a proton at each O, or a hydride beside each metal atom, relaxed, undid that and relaxed again, and kept any form that was over 0.04 eV lower with no O–O or metal–metal bond. A wider search can still find lower ones. A sputtered or ALD film isn't made so, and its structure may differ.", "known_errors": "At 34 sites r²SCAN's search was repeated with twice the effort and another seed. Of their 60 forms, 49 kept their energy within 0.05 eV. Seven came out lower, by up to 0.4 eV (about 30% of r²SCAN's gap), and four higher, by up to 0.75. Forms in five compositions were relaxed again in cells eight times as large, in r²SCAN at the lower cutoff and with no new search. Some bare vacancies then gave their electrons to the band, and fell by 0.4 to 1.5 eV (30% of r²SCAN's gap or more), so the small cell can hold forms that a film wouldn't. They were all three neutral ones whose filled level lay within 0.3 eV of the conduction edge, three of 13 from there to 0.7, and seven of nine at +1 within 0.6, but none of 13 deeper forms. With electrons kept at the defect, 39 levels moved by 0.05 eV (root mean square; 4% of that gap), and 81 formation energies by 0.06, but 20 others, in which more than five atoms move over 0.5 Å, by 0.18 (15%). At the same structures, 16 r²SCAN levels differed in VASP by 0.04 eV, and 40 formation energies by 0.07 (root mean squares; 3 and 5% of the gap). From each method's conduction edge, 29 levels lay on average 0.57 eV higher in r²SCAN than in the RPA with G₀W₀'s edge, and 0.40 higher in HSE06 (19 and 14% of G₀W₀'s gap). DD-PBE0's and HISS's differed from the RPA's by 2 and 5% of it (root mean squares), though their gaps are 17% wider.", "lab_check": "We found no measured thermodynamic level or formation energy of this defect in an amorphous film, so those and their trends with composition are unchecked. HSE06's gap of amorphous InGaZnO₄ is 21% under measured ones, and DD-PBE0's and HISS's are 8 to 9% over.", "cell": {"atoms": "In24 Ga24 Zn24 O96", "side_Å": 13.14, "film's_density_g/cm³": 5.53}, "site": "cell 7, site 136 (InGaZn), an O that was chosen at random, apart from its cell's others", "that_O_in_the_perfect_film": {"its_metals_(and_how_many_O_each_has)": "Ga at 1.86 Å (4 O), Zn at 1.96 Å (4 O), In at 2.11 Å (5 O)", "Bader_charge_e": -1.29, "electron's_potential_energy_over_the_mean_at_O_eV": -0.02}, "cell's_gap_eV": {"r²SCAN": 1.52, "HSE06": 2.67, "DD-PBE0": 3.78, "HISS": 3.57, "HSE06, relaxed": 2.71}, "calculated_static_permittivity_in_the_correction": 11.0, "charges": [{"charge": "+2", "starting_structures": "31", "hydrogen_is": "one H on metal and a hydroxyl", "hydrogen": [{"nearest_O_Å": 2.643, "its_metals": "Zn at 1.76 Å (3 O), In at 1.91 Å (4 O)", "other_H_Å": 3.86, "Bader_charge_e": -0.43}, {"nearest_O_Å": 0.97, "next_O_Å": 2.29, "between_those_O_Å": 2.83, "nearest_O's_metals": "Zn at 2.09 Å (4 O), In at 2.11 Å (5 O), In at 2.27 Å (5 O)", "other_H_Å": 3.86, "Bader_charge_e": 0.58}], "from_the_chosen_site_Å": 1.9, "film's_change": {"furthest_move": "Ga by 0.86 Å", "move_over_0.5_Å": "1 Ga", "bonds_made": "1 Ga–O"}, "atoms_within_3.5_Å_xyz": "In -0.93 -0.40 1.20; H 0.69 0.45 1.74; H -0.69 -0.45 -1.74; O 1.65 0.50 -1.17; O 0.02 -2.26 1.28; O -1.25 -1.06 -2.26; O -2.68 -0.92 0.23; O -1.90 1.58 1.43; Ga 2.43 1.82 -0.12; O -0.36 1.58 -2.75; O 1.18 2.87 0.79; Ga 2.55 -0.95 -1.90; Zn -0.80 3.14 0.81", "H's_wavenumbers_cm⁻¹": [3664, 1290, 910, 880, 678, 664], "formation_energy_eV": {"r²SCAN": 2.69, "HSE06": 2.96, "DD-PBE0": 3.89, "HISS": 3.87, "HSE06, relaxed": 3.04}, "of_which_the_images'_correction_in_r²SCAN_eV": 0.48, "to_add_for_a_free_energy_eV": {"for its H, against 0.05 bar of H₂": {"100 °C": 0.73}, "note": "Those two gases can't be in equilibrium together. In H₂, water sets a far lower potential for O, which wasn't calculated."}}, {"charge": "+1", "starting_structures": "2, of which 1 trapped their charge elsewhere in the film and 1 gave electrons to the conduction band", "no_form": "r²SCAN found none here, and the hybrids weren't tried."}, {"charge": "0", "starting_structures": "39", "hydrogen_is": "two H on metals", "hydrogen": [{"nearest_O_Å": 2.731, "its_metals": "Zn at 1.63 Å (3 O), In at 1.89 Å (4 O)", "other_H_Å": 2.898, "Bader_charge_e": -0.44}, {"nearest_O_Å": 2.416, "its_metals": "In at 1.69 Å (4 O)", "other_H_Å": 2.898, "Bader_charge_e": -0.3}], "from_the_chosen_site_Å": 1.33, "film's_change": {"furthest_move": "O by 1.06 Å", "move_over_0.5_Å": "11 O, 3 In, 2 Ga and 3 Zn", "bonds_broken": "3 In–O, 2 Ga–O and 3 Zn–O", "bonds_made": "2 In–O, 2 Ga–O and 2 Zn–O"}, "atoms_within_3.5_Å_xyz": "H 1.15 -0.31 0.83; H -1.15 0.31 -0.83; In 0.49 -1.85 -0.05; O -1.18 -1.78 1.15; Zn 2.37 0.76 0.97; O 1.52 -1.35 -1.77; O 0.27 1.41 -2.45; In -2.81 0.56 -0.61; Ga 0.89 2.73 -1.34; O 2.30 2.22 -0.36; Ga 0.89 -0.22 -3.09; Zn -1.74 -0.71 2.64; O -0.91 -2.87 -1.42", "H's_wavenumbers_cm⁻¹": [1859, 1748, 765, 549, 413, 387], "formation_energy_eV": {"r²SCAN": 3.13, "HSE06": 3.11, "DD-PBE0": 3.19, "HISS": 3.49, "HSE06, relaxed": 3.1}, "a_lower_form_one_hop_away": {"hop": "from two H on metals to one H on metal and a hydroxyl", "barrier_in_r²SCAN_eV": 0.61, "formation_energy_eV": {"r²SCAN": 2.96, "HSE06": 2.95, "DD-PBE0": 3.09, "HISS": 3.55, "HSE06, relaxed": 2.96}}, "to_add_for_a_free_energy_eV": {"note": "Those two gases can't be in equilibrium together. In H₂, water sets a far lower potential for O, which wasn't calculated."}}], "level_(+2/0)_from_the_conduction_edge_eV": {"r²SCAN": 0.22, "HSE06": 0.08, "DD-PBE0": -0.35, "HISS": -0.19, "HSE06, relaxed": 0.03}, "that_level_with_the_lower_forms_one_hop_away_eV": {"r²SCAN": 0.14, "HSE06": 0.0, "DD-PBE0": -0.4, "HISS": -0.16, "HSE06, relaxed": -0.04}, "stable_charge_at_the_conduction_edge,_before_any_hop": {"r²SCAN": "+2", "HSE06": "+2", "DD-PBE0": "0", "HISS": "0", "HSE06, relaxed": "+2"}, "those_methods_agree_on_it": false, "formation_energy_of_this_site's_vacancy_with_no_H,_before_any_settling_elsewhere,_by_charge_eV": {"+2": {"r²SCAN": 3.39, "HSE06": 3.77, "DD-PBE0": 4.8, "HISS": 4.97, "HSE06, relaxed": 3.85}, "0": {"r²SCAN": 3.62, "HSE06": 3.62, "DD-PBE0": 3.81, "HISS": 4.34, "HSE06, relaxed": 3.62}}, "energy_of_filling_it_from_H₂,_for_each_H,_with_electrons_at_the_conduction_edge_eV": {"from charge 0 to 0": {"r²SCAN": -0.25, "HSE06": -0.26, "DD-PBE0": -0.31, "HISS": -0.43, "HSE06, relaxed": -0.26}, "from charge +2 to 0": {"r²SCAN": -0.13, "HSE06": -0.33, "DD-PBE0": -0.81, "HISS": -0.74, "HSE06, relaxed": -0.37}}, "notes": ["In HSE06 and relaxed HSE06, the other charge is the stable one after that hop."], "note_on_the_runs": "A run of rough relaxations has up to four, with the time of all and the steps of the longest.", "run_times": ["rough r²SCAN relaxations of a search, in our DFT code, 36 runs (168 to 169 atoms): 57 to 859 s each on 8 vCPUs (AMD EPYC).", "relaxations with a learned potential, and not DFT, 2 runs (169 atoms): 4 to 7 s each on one shared H100.", "r²SCAN relaxation and single point, in our DFT code, 4 runs (168 to 169 atoms): 217 to 326 s each on 8 vCPUs (AMD EPYC).", "single points in HSE06, DD-PBE0, HISS, with the search for lower states, in our DFT code, 3 runs (168 to 169 atoms): 41 to 51 s each on one H200.", "HSE06 relaxation and single point, in our DFT code, 3 runs (168 to 169 atoms): 27 to 34 s each on one H200.", "r²SCAN force constants by finite differences, in our DFT code, 3 runs (168 to 169 atoms): 253 to 729 s each on 8 vCPUs (AMD EPYC).", "the molecule O₂ in each method, in our DFT code (2 atoms): 229 s on 8 vCPUs (AMD EPYC).", "the molecule H₂ in each method, in our DFT code (2 atoms): 53 s on one H200.", "single points in r²SCAN, HSE06, DD-PBE0, HISS, with the search for lower states, in our DFT code (168 atoms): 142 s on one H200.", "single points in HSE06, with the search for lower states, in our DFT code (168 atoms): 36 s on one H200."]}